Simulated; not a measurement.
{"series": "Ions by the loss of I from GeBrIₙ, in the gas", "what_changes": "the number of I ligands, n", "about": "These values are gathered from the members' own records, and the series may have further members that aren't given here. A pair of members is compared in the methods that have both. The methods disagree on it if two put it in opposite orders, each by more than any stated margin, and it's otherwise too close to tell if one is within that margin. Signs are counted likewise. A percentage is null where the mean size is within the margin. Agreement between methods doesn't show that they're right.", "quantities": [{"quantity": "the threshold at 0 K of dissociative attachment, with the electron on what is lost, in eV", "methods_and_checks": ["A threshold is the least energy that an electron has to bring for the parts at rest, with no barrier or resonance calculated, and a negative one means that the step gives out energy. Single points in PySCF, in a triple-zeta basis with diffuse functions (quadruple zeta for CCSD(T)), on ωB97X-D3(BJ) structures, with a shared spin–orbit shift and, unless the value is vertical, zero-point energy. A member may never have been made. Each ion has the lowest form that any start reached. Other isomers weren't searched for, and may lie lower. Thresholds of attachment aren't checked against measurements."], "members": [{"member": "e⁻ + GeBrI → GeBr + I⁻", "ωB97M-V": -0.31, "PBE0-D3(BJ)": -0.17, "r²SCAN-D4": -0.21, "B2GP-PLYP-D3(BJ)": -0.14, "CCSD(T)": -0.29}, {"member": "e⁻ + GeBrI2 → GeBrI + I⁻", "ωB97M-V": -2.06, "PBE0-D3(BJ)": -1.83, "r²SCAN-D4": -1.84, "B2GP-PLYP-D3(BJ)": -1.88, "CCSD(T)": -2.03}, {"member": "e⁻ + GeBrI3 → GeBrI2 + I⁻", "ωB97M-V": -0.69, "PBE0-D3(BJ)": -0.65, "r²SCAN-D4": -0.79, "B2GP-PLYP-D3(BJ)": -0.55, "CCSD(T)": -0.63}], "agreement": {"margin": 0.05, "all methods": {"on_each_member's_sign": {"agree": 3, "disagree": 0}, "on_each_pair's_order": {"agree": 3, "disagree": 0}}, "PBE0-D3(BJ) against ωB97M-V": {"on_each_member's_sign": {"agree": 3, "disagree": 0}, "on_each_pair's_order": {"agree": 3, "disagree": 0}, "mean_difference": 0.137, "mean_absolute_difference_as_percent_of_the_mean_size": 13.4, "mean_absolute_difference_in_changes_between_members_as_percent_of_their_mean_size": 10.9}, "r²SCAN-D4 against ωB97M-V": {"on_each_member's_sign": {"agree": 3, "disagree": 0}, "on_each_pair's_order": {"agree": 3, "disagree": 0}, "mean_difference": 0.0733, "mean_absolute_difference_as_percent_of_the_mean_size": 13.7, "mean_absolute_difference_in_changes_between_members_as_percent_of_their_mean_size": 18.3}, "B2GP-PLYP-D3(BJ) against ωB97M-V": {"on_each_member's_sign": {"agree": 3, "disagree": 0}, "on_each_pair's_order": {"agree": 3, "disagree": 0}, "mean_difference": 0.163, "mean_absolute_difference_as_percent_of_the_mean_size": 16.0, "mean_absolute_difference_in_changes_between_members_as_percent_of_their_mean_size": 2.3}, "CCSD(T) against ωB97M-V": {"on_each_member's_sign": {"agree": 3, "disagree": 0}, "on_each_pair's_order": {"agree": 3, "disagree": 0}, "mean_difference": 0.0367, "mean_absolute_difference_as_percent_of_the_mean_size": 3.6, "mean_absolute_difference_in_changes_between_members_as_percent_of_their_mean_size": 2.3}}}, {"quantity": "the threshold at 0 K of dissociative ionisation, in eV", "methods_and_checks": ["A threshold is the least energy that an electron has to bring for the parts at rest, with no barrier or resonance calculated, and a negative one means that the step gives out energy. Single points in PySCF, in a triple-zeta basis with diffuse functions (quadruple zeta for CCSD(T)), on ωB97X-D3(BJ) structures, with a shared spin–orbit shift and, unless the value is vertical, zero-point energy. A member may never have been made. Each ion has the lowest form that any start reached. Other isomers weren't searched for, and may lie lower. The check that follows covers only the members that are marked as within it. On 16 measured thresholds of dissociative ionisation (of halomethanes, three hydrides and three carbonyls), ωB97M-V is off by a mean of 0.25 eV (2.1%), which passes the limit of 3% that was set beforehand, as do its trends."], "members": [{"member": "e⁻ + GeBrI → GeBr⁺ + I + 2 e⁻", "ωB97M-V": 9.87, "PBE0-D3(BJ)": 10.14, "r²SCAN-D4": 10.19, "B2GP-PLYP-D3(BJ)": 10.03, "CCSD(T)": 9.96}, {"member": "e⁻ + GeBrI2 → GeBrI⁺ + I + 2 e⁻", "ωB97M-V": 10.13, "PBE0-D3(BJ)": 10.29, "r²SCAN-D4": 10.28, "B2GP-PLYP-D3(BJ)": 10.22, "CCSD(T)": 10.16}, {"member": "e⁻ + GeBrI3 → GeBrI2⁺ + I + 2 e⁻", "ωB97M-V": 10.02, "PBE0-D3(BJ)": 10.1, "r²SCAN-D4": 10.04, "B2GP-PLYP-D3(BJ)": 10.05, "CCSD(T)": 10.0}], "agreement": {"margin": 0.05, "all methods": {"on_each_member's_sign": {"agree": 3, "disagree": 0}, "on_each_pair's_order": {"agree": 2, "disagree": 1}}, "PBE0-D3(BJ) against ωB97M-V": {"on_each_member's_sign": {"agree": 3, "disagree": 0}, "on_each_pair's_order": {"agree": 2, "disagree": 0, "too_close_to_tell": 1}, "mean_difference": 0.17, "mean_absolute_difference_as_percent_of_the_mean_size": 1.7, "mean_absolute_difference_in_changes_between_members_as_percent_of_their_mean_size": 73.1}, "r²SCAN-D4 against ωB97M-V": {"on_each_member's_sign": {"agree": 3, "disagree": 0}, "on_each_pair's_order": {"agree": 2, "disagree": 1}, "mean_difference": 0.163, "mean_absolute_difference_as_percent_of_the_mean_size": 1.6, "mean_absolute_difference_in_changes_between_members_as_percent_of_their_mean_size": 115.4}, "B2GP-PLYP-D3(BJ) against ωB97M-V": {"on_each_member's_sign": {"agree": 3, "disagree": 0}, "on_each_pair's_order": {"agree": 2, "disagree": 0, "too_close_to_tell": 1}, "mean_difference": 0.0933, "mean_absolute_difference_as_percent_of_the_mean_size": 0.9, "mean_absolute_difference_in_changes_between_members_as_percent_of_their_mean_size": 50.0}, "CCSD(T) against ωB97M-V": {"on_each_member's_sign": {"agree": 3, "disagree": 0}, "on_each_pair's_order": {"agree": 2, "disagree": 0, "too_close_to_tell": 1}, "mean_difference": 0.0333, "mean_absolute_difference_as_percent_of_the_mean_size": 0.5, "mean_absolute_difference_in_changes_between_members_as_percent_of_their_mean_size": 42.3}}}, {"quantity": "the threshold at 0 K of dissociative attachment, with the electron on what remains, in eV", "methods_and_checks": ["A threshold is the least energy that an electron has to bring for the parts at rest, with no barrier or resonance calculated, and a negative one means that the step gives out energy. Single points in PySCF, in a triple-zeta basis with diffuse functions (quadruple zeta for CCSD(T)), on ωB97X-D3(BJ) structures, with a shared spin–orbit shift and, unless the value is vertical, zero-point energy. A member may never have been made. Each ion has the lowest form that any start reached. Other isomers weren't searched for, and may lie lower. Thresholds of attachment aren't checked against measurements."], "members": [{"member": "e⁻ + GeBrI → GeBr⁻ + I", "ωB97M-V": 1.3, "PBE0-D3(BJ)": 1.39, "r²SCAN-D4": 1.33, "B2GP-PLYP-D3(BJ)": 1.45, "CCSD(T)": 1.25}, {"member": "e⁻ + GeBrI2 → GeBrI⁻ + I", "ωB97M-V": -0.9, "PBE0-D3(BJ)": -0.65, "r²SCAN-D4": -0.66, "B2GP-PLYP-D3(BJ)": -0.69, "CCSD(T)": -0.87}, {"member": "e⁻ + GeBrI3 → GeBrI2⁻ + I", "ωB97M-V": -1.6, "PBE0-D3(BJ)": -1.37, "r²SCAN-D4": -1.45, "B2GP-PLYP-D3(BJ)": -1.35, "CCSD(T)": -1.49}], "agreement": {"margin": 0.05, "all methods": {"on_each_member's_sign": {"agree": 3, "disagree": 0}, "on_each_pair's_order": {"agree": 3, "disagree": 0}}, "PBE0-D3(BJ) against ωB97M-V": {"on_each_member's_sign": {"agree": 3, "disagree": 0}, "on_each_pair's_order": {"agree": 3, "disagree": 0}, "mean_difference": 0.19, "mean_absolute_difference_as_percent_of_the_mean_size": 15.0, "mean_absolute_difference_in_changes_between_members_as_percent_of_their_mean_size": 5.5}, "r²SCAN-D4 against ωB97M-V": {"on_each_member's_sign": {"agree": 3, "disagree": 0}, "on_each_pair's_order": {"agree": 3, "disagree": 0}, "mean_difference": 0.14, "mean_absolute_difference_as_percent_of_the_mean_size": 11.1, "mean_absolute_difference_in_changes_between_members_as_percent_of_their_mean_size": 7.2}, "B2GP-PLYP-D3(BJ) against ωB97M-V": {"on_each_member's_sign": {"agree": 3, "disagree": 0}, "on_each_pair's_order": {"agree": 3, "disagree": 0}, "mean_difference": 0.203, "mean_absolute_difference_as_percent_of_the_mean_size": 16.1, "mean_absolute_difference_in_changes_between_members_as_percent_of_their_mean_size": 3.4}, "CCSD(T) against ωB97M-V": {"on_each_member's_sign": {"agree": 3, "disagree": 0}, "on_each_pair's_order": {"agree": 3, "disagree": 0}, "mean_difference": 0.03, "mean_absolute_difference_as_percent_of_the_mean_size": 5.0, "mean_absolute_difference_in_changes_between_members_as_percent_of_their_mean_size": 5.5}}}]}